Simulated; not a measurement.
{"formula": "Hf2Ti2N3", "space_group": "C2/m", "property": "plasma frequency and Fermi velocity", "method": {"name": "r²SCAN", "program": "The DFT code and BoltzTraP2 26.3.1", "known_error": "In our tests on 28 metals, its plasma frequencies missed the measured ones by 13% in the median and were mostly too high, most of all in the magnets Fe and FeSn, at 1.7 and 2.6 times the measured."}, "notes": ["BoltzTraP2 interpolated the bands from 704 irreducible k-points. The sums over the Fermi surface are at 300 K, without spin–orbit coupling. The plasma frequency is Drude's, unscreened. All electrons are taken to have one mean free path λ, which isn't calculated. Correlations that make electrons heavier are left out."], "values": {"plasma_frequency_eV": 3.72, "rms_fermi_velocity_1e5_m_per_s": 3.85, "resistivity_times_mean_free_path_1e-16_ohm_m2": 14.8, "lowest_plasma_frequency_eV": 3.24, "highest_plasma_frequency_eV": 4.17, "resistivity_times_mean_free_path_along_best_axis_1e-16_ohm_m2": 11.4, "resistivity_times_mean_free_path_along_worst_axis_1e-16_ohm_m2": 19.1}, "structure": {"cell": {"a": 10.553, "b": 3.137, "c": 5.27, "beta": 105.55}, "sites": [["Hf", "4i", 0.3841, 0, 0.1541], ["Ti", "4i", 0.1428, 0, 0.3559], ["N", "2a", 0, 0, 0], ["N", "4i", 0.2477, 0, 0.7531]], "relaxed_in": "r²SCAN", "starting_structure": "a calculated one from the Open Quantum Materials Database"}, "ground_state": {"method": "r²SCAN", "program": "dft", "energy_above_hull_meV_per_atom": 0, "magnetic_order": "none"}, "notes_on_the_results": {"notes": ["The plasma frequency is 4.17 eV along b, 3.67 at 21° from the normal to the bc plane and 3.24 at 21° from c, with a root mean square of 3.72.", "The resistivity times λ is 11.4 × 10⁻¹⁶ Ω m² along b, 16.1 at 16° from the normal to the bc plane and 19.1 at 16° from c, with a harmonic mean of 14.8."]}, "run_times": {"this_property": ["r²SCAN single point with band energies, 3 runs (7 atoms, 540 k-points): from 9 s (bands at 262 k-points) to 11 s (bands at 704 k-points) on 16 vCPUs (AMD EPYC), summing to 30 s.", "BoltzTraP2, band interpolation and Boltzmann transport, 2 runs (7 atoms, 3 bands): 4 s (262 irreducible k-points) and 5 s (704 irreducible k-points) on 4 vCPUs (AMD EPYC).", "Together these used 8.6 vCPU-minutes."]}}